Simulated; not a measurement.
{"formula": "Ir2CuZn", "space_group": "C2/m", "property": "Bader charges", "method": {"name": "r²SCAN, with Bader's analysis of the density", "program": "our DFT code", "known_error": "In our tests on over 100 crystals, our DFT code's and VASP's mean charges of an element differed by 0.01 e in the median, and by about 0.3 e at most, in perchlorates, where our DFT code's match a calculation with all the electrons."}, "notes": ["A Bader charge is not an oxidation state: in a salt it's usually smaller, and in an alloy it also counts how the atoms share the space.", "Our own script averages the atoms' charges, and gives any maximum of the density on a bond between two like atoms of a non-metal or metalloid to those atoms.", "Electrons between the atoms, as in an electride, count as an atom's unless the density has a maximum there.", "The values leave out spin–orbit coupling."], "caution": "The crystal's structure or ground state is in some doubt; see the notes after the results.", "values": {"mean_charges_e": {"Ir": -0.42, "Cu": 0.27, "Zn": 0.57}, "mean_basin_volumes_Å3": {"Ir": 16.4, "Cu": 10.7, "Zn": 10.4}}, "structure": {"cell": {"a": 8.576, "b": 2.723, "c": 4.7, "beta": 100.86}, "sites": [["Ir", "4i", 0.2489, 0, 0.7519], ["Cu", "2a", 0, 0, 0], ["Zn", "2d", 0, 0.5, 0.5]], "relaxed_in": "r²SCAN", "starting_structure": "a calculated one from the Alexandria database"}, "ground_state": {"method": "r²SCAN", "program": "our DFT code", "energy_above_hull_meV_per_atom": 56, "magnetic_order": "none"}, "notes_on_the_results": {"notes": ["The remaining notes are on the crystal's structure and ground state.", "Spin–orbit coupling takes the ground state's density of states at the Fermi level from 0.86 to 0.61 per eV per atom. So large a change may come from a sharp peak, and is then unreliable."]}, "run_times": {"this_property": ["Our DFT code, r²SCAN single point with Bader charges (4 atoms, 3,960 k-points): 17 s on 16 vCPUs (AMD EPYC)."]}}